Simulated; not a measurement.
{"formula": "CsBe2UCl8", "space_group": "R-3", "property": "refractive index and optical absorption", "method": {"name": "r²SCAN+U by independent particles, moved to HSE06's gap, without excitons, local fields, phonons or spin–orbit coupling", "program": "dft", "known_error": "We have no test on magnets, and in our tests on 54 other crystals with direct gaps over 1.2 eV, it missed the refractive index measured below the gap by 3% on average."}, "notes": ["In a magnet one shift for all transitions is crude, and those within an ion's own shell, which colour many such crystals, are missing. With uranium, spin–orbit coupling could lower the edge by anything from almost nothing to about 1.2 eV, and no value from this spectrum is corrected for that. If p, d or f levels of uranium form a band edge, spin–orbit coupling mixes them, which can brighten a weak or forbidden transition, though not one that parity forbids. r²SCAN+U misplaces the f levels of uranium, so the transitions from or to them are unreliable.", "Spin–orbit coupling, which is left out, splits a partly filled f shell, and may change the gap and this spectrum markedly.", "The onsets share the error of HSE06's gap. We have no test on such magnets, and in our tests on four magnetic dioxides of actinides HSE06 missed the measured gap by 0.3 eV on average.", "Coordinates of k are in the reciprocal axes of the conventional cell.", "The remaining notes are on the crystal's structure and ground state.", "The ground state's moments on uranium are the spins alone, without the orbital moments that spin–orbit coupling brings. The real moments on uranium, and their order, may be quite different, or they may vanish.", "In our tests on UO₂, CeO₂ and CeF₃, the gap in r²SCAN+U was about 1 to 3 eV too narrow (against the measured gaps in Chen and Kaltsoyannis, J. Phys. Chem. C 126, 11426, 2022; Lukens et al., Chemical Science, 2023; and Itoh et al., Journal of Luminescence, 2009).", "With spin–orbit coupling a gap in r²SCAN+U is usually too narrow, so it needn't be nearer the real one than the gap without.", "r²SCAN+U can choose the wrong magnetic order, or give one to a crystal that really has none."], "caution": "The crystal's structure or ground state is in some doubt; see the notes after the results.", "values": {"refractive_index_at_long_wavelengths": 1.72, "electronic_permittivity": 2.95, "refractive_index_at_589_nm": 1.75, "refractive_index_at_589_nm_by_polarisation": {"across c": 1.75, "along c": 1.76}, "birefringence_at_long_wavelengths": 0.007, "birefringence_at_589_nm": 0.009, "abbe_number": 29, "onset_of_direct_absorption_at_1_per_μm_eV": 3.5, "onset_above_band_gap_eV": 0.03, "onset_of_direct_absorption_at_10_per_μm_eV": 3.75, "direct_absorption_at_589_nm_per_μm": 0, "efficiency_of_an_ideal_solar_cell_0.5_μm_thick_by_direct_absorption_percent": 1.3}, "structure": {"cell": {"a": 6.308, "c": 28.801}, "sites": [["Cs", "3a", 0, 0, 0], ["Be", "6c", 0, 0, 0.25], ["U", "3b", 0, 0, 0.5], ["Cl", "6c", 0, 0, 0.3171], ["Cl", "18f", 0.0129, 0.3127, 0.7761]], "relaxed_in": "r²SCAN+U (U = 1 eV on uranium)", "starting_structure": "a calculated one from the Alexandria database"}, "ground_state": {"method": "r²SCAN+U", "program": "dft", "energy_above_hull_meV_per_atom": 44, "magnetic_order": "ferromagnetic", "kind_of_order_is_decided_in_this_method": false}, "notes_on_the_results": {"notes": ["Every transition is moved up by 0.80 eV, which makes the least direct gap 3.47 eV, as in HSE06. That is also its band gap.", "The transition across r²SCAN+U's least direct gap, at the zone-boundary point k = (0.5, 0, 0.5), is forbidden or nearly so: its Kane energy 2|p|²/m is under 0.01 eV. No transition at that point up to 3.0 eV higher has a mean Kane energy of 1 eV.", "The polarisations' onsets lie close together: their spread, from where one reaches 1 per μm to where all do, is 0.02 eV.", "Up to 10 eV, the mean ε₂, smoothed by 0.1 eV, has peaks of 0.79 at 3.8 eV and 3.9 at 9.5 eV.", "The remaining notes are on the crystal's structure and ground state.", "The magnetic order is undecided, since the lowest states are too close to rank with confidence."]}, "run_times": {"this_property": ["HSE06 single point with band energies, 2 runs (12 atoms, 25 k-points, bands at 3 k-points, spin-polarised): 4.1 min each on 16 vCPUs (Intel Xeon).", "PBEsol+U single point, 4 runs (12 atoms, 16 k-points, spin-polarised): 11 s to 2.8 min each on 4 vCPUs (Intel Xeon), summing to 6.9 min.", "PBEsol+U search for the lowest filling of the orbitals (12 atoms, 16 k-points, spin-polarised, light settings): 2.0 min on 4 vCPUs (Intel Xeon).", "r²SCAN+U single point with independent-particle optics, 2 runs (12 atoms, 196 k-points, spin-polarised): 75 s (1 k-point for the optics, 38 empty bands) and 6.6 min (72 empty bands, k·p interpolation between the k-points) on 16 vCPUs (Intel Xeon).", "Together these used 4.9 vCPU-hours."]}}